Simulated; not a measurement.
{"material": "amorphous SiO₂/largely crystalline HfO₂ with an oxide layer of 75% B and 25% Li", "family": "dipole layers between amorphous silica and largely crystalline hafnia", "design": {"dopant": "Li", "codopant": "B", "share": 75}, "added_cations_1e14_per_cm2": {"B": 5.44, "Li": 1.81}, "method": "Learned potentials made this structure. NEP89 quenched the two films, and PET-MAD relaxed them, and then, with every mass set to 25 u, melted the middle of the stack at 5000 K, held it at 3200 K for 4.5 ps, cooled it to 1400 K in 9 ps and then to 100 K, and relaxed it. r²SCAN at 500 eV (PAW, Γ point, dipole correction) then relaxed it for up to 12 steps, towards 0.12 eV/Å. Atoms tagged 0 stayed where the potentials put them, and those tagged 2 moved as one body. The undoped stacks' and crystalline oxides' values were calculated beforehand in the DFT code, with the same PAW files. A threshold shift is the vacuum step of a blank, which is the same stack with a layer of HfO₂, less this stack's.", "check_against_measurements": "This method missed its check: for six elements, differences between mean shifts were 0.32 V off, where 0.25 was allowed and predicting no change gives 0.44. That supports a large change's direction, and not its size. The other quantities are unchecked. No measured shift was compared for B. No measured shift was compared for Li.", "limits": "There is no silicon channel, gate metal or fixed charge, and the layer was put at the interface by hand. The potentials have no explicit long-range electrostatics. PET-MAD's energies favour large dipoles more than r²SCAN's do, so it probably exaggerates differences between layers. The slab's free faces can set its gap. The melt's height is fixed by an assumed volume for each oxide, which the added thickness mostly repeats.", "note": "This is one small glass. Its step scatters from glass to glass by 0.6 to 1.2 V, depending on the layer, so only the mean of many is a prediction. A state's shares are as the DFT code divides it among the atoms, and another division would give other shares.", "zero_of_the_shifts": "The blank only adds HfO₂ to HfO₂, which should shift nothing, yet its vacuum step lies 0.26 ± 0.05 V from that of the stack with no layer, for an unknown cause. So the zero of these shifts is unsure by about that much, and those from the blank were mostly more negative than the measured ones.", "threshold_shift_of_all_cells_V": {"mean": -0.619, "standard_error": 0.096, "cells": 128, "mean_from_the_stack_with_no_layer": -0.355}, "r2SCAN": {"vacuum_step_hafnia_less_silica_eV": -0.974, "slab_gap_eV": 4.382, "highest_filled_state_shares": {"O": 0.95, "Si": 0.0, "Hf": 0.05, "Li": 0.0, "B": 0.0}, "lowest_empty_state_shares": {"O": 0.4, "Si": 0.0, "Hf": 0.6, "Li": 0.0, "B": 0.0}, "threshold_shift_V": -0.648, "largest_force_left_eV_per_angstrom": 0.117, "dopants": {"B": {"effective_coordination_number": 2.97, "oxygen_bond_angstrom": 1.371, "share_of_its_oxygens_on_Si": 0.25, "share_of_its_oxygens_on_Hf": 0.62}, "Li": {"effective_coordination_number": 2.79, "oxygen_bond_angstrom": 1.988, "share_of_its_oxygens_on_Si": 0.17, "share_of_its_oxygens_on_Hf": 0.83}}, "Si_O_Si_bridges": 44, "oxygens_on_one_Si": 8, "O_O_bonds": 0}, "structure_from_the_learned_potentials": {"cell_angstrom": [10.5, 10.5, 28.0], "elements": "O Si O Si O O O Si Si Si Si O O O O O O O Si O O O O O O O O Si Si O O O Si Si Si Si O O O O O Si O Si Si O O Si O O O Si Si Si O O Si O O O O O O O O O O Si Si O O Si O O O O Hf O Hf O Hf O O O O O O O Hf O O O O Hf O Hf Hf Hf Hf Hf O O O O O O O O Hf Hf O O O O O O O O Hf Hf O O Hf O Hf O O Hf O Hf O Hf O O Hf O Hf O Hf Hf O Hf O O Li O O O O O O O B B B O B O O Li B B", "tags": "111000110111011110001100110111010010110011110001111000000001000001000001122112111111121221121221221122221211112111222112122222222112112122121122111111111111111111", "positions_angstrom": [[8.591, 4.081, 12.027], [0.763, 5.457, 10.278], [7.186, 2.634, 10.066], [8.991, 2.382, 6.331], [5.299, 9.043, 7.23], [9.316, 6.219, 5.245], [2.108, 1.771, 12.898], [8.908, 0.455, 11.705], [4.609, 7.704, 7.813], [1.076, 8.456, 10.539], [7.449, 2.983, 11.651], [10.351, 0.708, 12.404], [9.418, 9.768, 7.593], [1.185, 0.559, 14.974], [6.968, 5.647, 9.742], [1.91, 9.647, 9.841], [4.348, 5.061, 9.527], [3.86, 3.095, 8.119], [1.38, 1.75, 6.69], [6.755, 5.609, 5.238], [9.703, 5.175, 14.298], [4.925, 7.539, 9.431], [10.026, 8.776, 5.244], [5.055, 3.831, 5.979], [6.087, 3.578, 12.243], [8.746, 0.641, 10.061], [8.08, 2.36, 7.685], [5.426, 6.098, 10.091], [9.572, 5.224, 12.657], [0.688, 8.527, 12.113], [10.437, 7.407, 7.443], [7.837, 1.523, 12.317], [5.292, 5.45, 5.911], [2.692, 6.386, 6.262], [2.506, 0.596, 9.336], [8.342, 5.941, 8.871], [5.194, 6.021, 11.71], [9.766, 5.52, 9.573], [0.071, 2.704, 6.604], [8.96, 0.892, 5.627], [1.515, 6.931, 10.177], [0.718, 1.41, 13.627], [0.479, 5.067, 11.831], [9.708, 8.21, 12.747], [9.948, 10.167, 6.095], [8.339, 5.241, 7.43], [8.464, 3.611, 5.412], [7.677, 1.454, 9.033], [8.585, 9.396, 12.253], [5.256, 9.912, 13.625], [2.687, 1.479, 10.668], [4.161, 2.634, 6.597], [5.199, 0.071, 7.745], [8.218, 5.172, 5.811], [0.951, 0.298, 6.092], [2.693, 2.35, 5.925], [10.4, 7.28, 5.812], [2.547, 5.174, 7.355], [3.906, 0.121, 8.724], [10.12, 8.688, 9.894], [8.208, 7.57, 8.712], [5.4, 6.366, 7.278], [3.919, 6.022, 5.228], [6.625, 0.3, 8.453], [1.715, 1.569, 8.254], [1.813, 4.397, 9.628], [4.995, 1.237, 6.619], [9.597, 8.398, 8.443], [3.162, 4.442, 8.683], [3.12, 7.67, 7.156], [1.366, 6.71, 5.411], [5.459, 4.923, 12.908], [8.021, 0.039, 18.479], [1.802, 9.907, 22.768], [1.803, 6.409, 22.772], [9.714, 7.957, 17.31], [1.261, 4.651, 18.504], [1.8, 2.906, 22.768], [3.202, 7.494, 15.43], [0.119, 4.808, 16.813], [3.435, 1.422, 18.653], [0.535, 6.428, 19.152], [1.814, 6.241, 14.827], [5.313, 6.501, 19.18], [4.987, 3.817, 16.054], [4.207, 4.659, 20.758], [9.084, 6.77, 12.273], [9.457, 4.665, 20.757], [2.953, 8.158, 22.343], [5.842, 9.665, 18.991], [2.911, 9.013, 18.676], [9.46, 8.157, 20.759], [4.24, 4.284, 13.811], [2.949, 1.157, 22.341], [6.728, 1.16, 20.955], [5.069, 0.379, 15.463], [0.367, 9.907, 21.238], [5.618, 6.409, 21.242], [4.623, 8.19, 18.242], [6.476, 5.532, 15.934], [9.454, 1.164, 20.756], [1.482, 4.659, 20.954], [9.493, 9.911, 22.706], [9.491, 2.911, 22.708], [6.377, 5.729, 13.956], [9.495, 6.409, 22.714], [6.506, 4.674, 17.817], [8.389, 2.727, 17.942], [0.071, 6.734, 15.577], [9.531, 3.424, 15.781], [6.732, 4.66, 20.952], [4.819, 6.645, 16.468], [10.395, 1.613, 16.68], [4.219, 2.027, 14.698], [4.203, 1.158, 20.758], [7.054, 6.408, 22.771], [4.244, 9.91, 22.716], [2.088, 0.893, 17.209], [6.506, 2.592, 17.195], [8.199, 1.159, 22.34], [7.608, 3.747, 15.645], [4.244, 6.406, 22.711], [8.203, 8.158, 22.342], [1.487, 8.158, 20.952], [2.95, 4.656, 22.342], [7.051, 2.911, 22.769], [6.734, 8.157, 20.954], [5.614, 2.91, 21.242], [7.053, 9.907, 22.769], [9.621, 1.254, 18.627], [0.278, 10.043, 19.088], [5.615, 9.908, 21.243], [1.575, 8.017, 16.54], [4.4, 9.134, 16.38], [0.364, 2.909, 21.239], [0.315, 2.888, 19.166], [8.201, 4.659, 22.342], [1.478, 1.158, 20.951], [1.044, 8.304, 18.469], [0.366, 6.41, 21.242], [5.384, 2.849, 19.11], [4.545, 4.737, 18.564], [4.209, 8.164, 20.761], [4.241, 2.908, 22.71], [8.019, 4.395, 19.185], [2.866, 5.762, 18.075], [3.374, 8.492, 13.741], [10.34, 2.629, 14.176], [4.812, 1.243, 17.338], [2.884, 3.292, 18.569], [7.31, 8.344, 17.775], [8.11, 6.678, 16.301], [4.44, 3.348, 14.835], [8.393, 7.701, 17.172], [7.138, 9.558, 18.447], [9.881, 8.137, 14.336], [2.758, 1.033, 11.961], [3.383, 10.347, 12.232], [6.814, 1.081, 15.838], [6.774, 9.16, 12.935], [3.986, 9.566, 13.19], [1.109, 1.0, 16.284]]}, "structure_after_r2SCAN": {"cell_angstrom": [10.5, 10.5, 28.0], "elements": "O Si O Si O O O Si Si Si Si O O O O O O O Si O O O O O O O O Si Si O O O Si Si Si Si O O O O O Si O Si Si O O Si O O O Si Si Si O O Si O O O O O O O O O O Si Si O O Si O O O O Hf O Hf O Hf O O O O O O O Hf O O O O Hf O Hf Hf Hf Hf Hf O O O O O O O O Hf Hf O O O O O O O O Hf Hf O O Hf O Hf O O Hf O Hf O Hf O O Hf O Hf O Hf Hf O Hf O O Li O O O O O O O B B B O B O O Li B B", "tags": "111000110111011110001100110111010010110011110001111000000001000001000001122112111111121221121221221122221211112111222112122222222112112122121122111111111111111111", "positions_angstrom": [[8.492, 4.269, 11.899], [0.771, 5.522, 10.264], [7.068, 2.703, 10.015], [8.991, 2.382, 6.331], [5.299, 9.043, 7.23], [9.316, 6.219, 5.245], [1.974, 2.214, 12.67], [8.874, 0.645, 11.636], [4.609, 7.704, 7.813], [1.078, 8.527, 10.542], [7.359, 3.14, 11.58], [10.317, 0.91, 12.304], [9.418, 9.768, 7.593], [1.173, 0.953, 14.781], [6.96, 5.656, 9.721], [1.924, 9.734, 9.903], [4.364, 5.086, 9.478], [3.86, 3.095, 8.119], [1.38, 1.75, 6.69], [6.755, 5.609, 5.238], [9.561, 5.477, 14.171], [4.922, 7.587, 9.407], [10.026, 8.776, 5.244], [5.055, 3.831, 5.979], [6.006, 3.745, 12.2], [8.746, 0.791, 10.003], [8.08, 2.36, 7.685], [5.423, 6.146, 10.028], [9.474, 5.416, 12.533], [0.644, 8.655, 12.092], [10.437, 7.407, 7.443], [7.793, 1.698, 12.256], [5.292, 5.45, 5.911], [2.692, 6.386, 6.262], [2.534, 0.646, 9.345], [8.342, 5.941, 8.871], [5.139, 6.194, 11.613], [9.785, 5.545, 9.532], [0.071, 2.704, 6.604], [8.96, 0.892, 5.627], [1.513, 7.002, 10.172], [0.634, 1.766, 13.45], [0.423, 5.175, 11.81], [9.613, 8.389, 12.602], [9.948, 10.167, 6.095], [8.339, 5.241, 7.43], [8.464, 3.611, 5.412], [7.62, 1.514, 9.017], [8.523, 9.585, 12.108], [5.178, 10.212, 13.436], [2.819, 1.606, 10.598], [4.161, 2.634, 6.597], [5.199, 0.071, 7.745], [8.218, 5.172, 5.811], [0.951, 0.298, 6.092], [2.693, 2.35, 5.925], [10.4, 7.28, 5.812], [2.547, 5.174, 7.355], [3.906, 0.121, 8.724], [10.133, 8.749, 9.869], [8.208, 7.57, 8.712], [5.4, 6.366, 7.278], [3.919, 6.022, 5.228], [6.625, 0.3, 8.453], [1.715, 1.569, 8.254], [1.826, 4.444, 9.645], [4.995, 1.237, 6.619], [9.597, 8.398, 8.443], [3.162, 4.442, 8.683], [3.12, 7.67, 7.156], [1.366, 6.71, 5.411], [5.473, 5.162, 12.816], [7.904, 0.647, 18.149], [1.739, 10.442, 22.46], [1.74, 6.944, 22.464], [9.658, 8.504, 17.078], [1.231, 5.151, 18.226], [1.738, 3.441, 22.46], [3.139, 7.667, 15.277], [0.0, 5.23, 16.615], [3.408, 1.964, 18.402], [0.557, 6.955, 18.847], [1.684, 6.533, 14.627], [5.223, 6.992, 18.865], [4.881, 4.182, 16.005], [4.144, 5.194, 20.45], [9.03, 6.952, 12.077], [9.394, 5.199, 20.449], [2.89, 8.692, 22.035], [5.794, 10.189, 18.72], [2.858, 9.549, 18.39], [9.398, 8.692, 20.451], [4.231, 4.712, 13.78], [2.887, 1.692, 22.032], [6.665, 1.694, 20.647], [4.984, 0.753, 15.245], [0.304, 10.442, 20.93], [5.555, 6.943, 20.934], [4.58, 8.712, 18.001], [6.556, 5.936, 15.71], [9.391, 1.698, 20.448], [1.419, 5.194, 20.646], [9.431, 10.446, 22.398], [9.429, 3.446, 22.4], [6.494, 6.004, 13.723], [9.432, 6.944, 22.406], [6.548, 5.106, 17.573], [8.397, 3.225, 17.604], [-0.002, 7.1, 15.442], [9.426, 3.805, 15.573], [6.669, 5.195, 20.644], [4.87, 6.933, 16.232], [10.376, 2.05, 16.434], [4.122, 2.432, 14.558], [4.141, 1.693, 20.45], [6.992, 6.943, 22.463], [4.182, 10.444, 22.408], [2.071, 1.402, 16.984], [6.473, 2.956, 16.971], [8.136, 1.694, 22.032], [7.482, 4.065, 15.382], [4.182, 6.941, 22.403], [8.141, 8.693, 22.034], [1.424, 8.693, 20.644], [2.887, 5.191, 22.034], [6.988, 3.446, 22.461], [6.672, 8.692, 20.646], [5.551, 3.445, 20.934], [6.99, 10.442, 22.461], [9.591, 1.761, 18.352], [0.217, 10.567, 18.785], [5.552, 10.442, 20.935], [1.511, 8.423, 16.258], [4.34, 9.458, 16.113], [0.302, 3.444, 20.931], [0.272, 3.402, 18.866], [8.139, 5.194, 22.034], [1.416, 1.693, 20.643], [1.008, 8.835, 18.17], [0.304, 6.944, 20.934], [5.295, 3.344, 18.792], [4.513, 5.257, 18.094], [4.146, 8.699, 20.453], [4.178, 3.443, 22.402], [7.998, 4.939, 18.87], [2.792, 6.257, 17.543], [3.468, 8.56, 13.547], [10.206, 2.959, 13.956], [4.784, 1.596, 17.127], [2.848, 3.838, 18.281], [7.256, 8.915, 17.456], [8.094, 7.138, 16.135], [4.361, 3.735, 14.769], [8.348, 8.236, 16.927], [7.068, 10.123, 18.131], [9.672, 8.393, 14.19], [2.676, 1.317, 11.926], [3.085, 10.614, 12.417], [6.731, 1.437, 15.582], [6.696, 9.381, 12.81], [3.907, 9.764, 13.107], [1.093, 1.451, 16.062]]}, "run_times": ["melt and quench of 2 cells with the learned potential PET-MAD, 64 runs (162 atoms): 2,270 to 5,914 s each on 4 vCPUs (AMD EPYC, Intel Xeon).", "r²SCAN relaxation, 128 runs (162 atoms): 100 to 643 s each on 16 vCPUs (AMD EPYC, Intel Xeon).", "HSE06 single point, 4 runs (162 atoms): 391 to 588 s each on 16 vCPUs (AMD EPYC)."]}